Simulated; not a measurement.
{"material": "amorphous Zn₅₃In₃₄Al₁₃ oxide", "nominal_atomic_percent": {"Al": 5.82, "In": 15.21, "O": 55.26, "Zn": 23.71}, "how_its_cells_were_made": "The learned potential PET-MAD-S 1.6 cooled 6 melts of about 100 atoms (starting temperature 2700 to 3200 K) at 60 to 69 K/ps, with its pressure corrected to DFT's, to 45% of their starting temperature, and then to 300 K in a few ps. VASP, in r²SCAN+rVV10 without spin, then relaxed each glass's atoms and volume at 0 K. Springs kept the hot anions from pairing. So fast a quench leaves more disorder than a real glass has, and the composition may really crystallise or unmix.", "cells": 6, "density": {"method": "The volume that VASP's r²SCAN+rVV10 gave after the learned potential's quench.", "known_error": "It was 4% from the measured density (root mean square) in 45 oxide glasses and dense films.", "g_per_cm3": 5.77}, "thermal_conductivity": {"method": "Calculated by the harmonic theory of Allen and Feldman, in r²SCAN+rVV10 without spin, by our plane-wave PAW DFT code. That relaxed each cell's atoms again at its volume, to 0.003 eV/Å, and found its force constants by perturbation theory, at 500 eV and Γ. They were interpolated to 4×4×4 wavevectors, with the long-ranged forces of the Born charges. A mode's diffusivity sums its couplings to the others by the heat flux, and we gave that sum's delta function a Gaussian's standard deviation of 0.99 to 1.1 meV, which is four spacings of the lower half of the modes. The modes have Bose–Einstein statistics, and the structure is frozen at every temperature. Anharmonicity, the long free paths of sound waves, any electrons' heat and a film's interfaces are left out.", "known_error": "It usually reads low, and it failed its check on films. For about 55 bulk oxide glasses at room temperature, it gave a median 0.8 of the measured value, and 0.65 to 1.1 for eight in ten. About a quarter of those were measured as diffusivities, which we multiplied by our own heat capacities. For 19 oxide and nitride films the median was 0.8 too, but that range was 0.5 to 1.6, and it predicted the changes between one laboratory's films no better than assuming none. In–Zn and In–Ga–Zn oxides read 0.45 to 0.75, and no oxide of Hf or Zr could be checked. Other temperatures are nearly unchecked, and the cold values can be much lower still, as Si₃N₄'s was at 100 K.", "numerical_tests": "In tests on three to fourteen oxide cells each, other k-points, a higher cutoff or HSE06 moved the value at 300 K by under 2%. Twice the atoms moved Al₂O₃'s by 2%, and SiO₂'s by −1 ± 8%. VASP's force constants, with our own sum, agreed within 3% in two cells.", "at_300_k_w_per_m_k": 0.742, "its_standard_error_over_the_cells": 0.02, "by_cell_at_300_k_w_per_m_k": {"1": 0.783, "2": 0.712, "3": 0.741, "4": 0.803, "5": 0.685, "6": 0.727}, "thermal_diffusivity_at_300_k_mm2_per_s": 0.286, "by_temperature_w_per_m_k": {"100 K": 0.43, "150 K": 0.557, "200 K": 0.643, "250 K": 0.702, "300 K": 0.742, "400 K": 0.79, "500 K": 0.816, "600 K": 0.831}}, "minimum_thermal_conductivity": {"method": "Cahill and Pohl's formula, for comparison, with the speeds of sound from Voigt's averages of VASP's r²SCAN+rVV10 elastic constants. For those a learned potential proposed how the ions follow a strain.", "known_error": "For about 75 oxides and nitrides, the value at 300 K was a median 1.0 times the measured one, and 0.7 to 1.6 for eight in ten. Such cells' Young's moduli average about a fifth under the measured ones, so the speeds are probably a tenth low.", "longitudinal_and_transverse_speeds_km_per_s": [5.29, 2.63], "at_300_k_w_per_m_k": 0.96, "at_high_temperature_w_per_m_k": 1.1}, "thermodynamics": {"method": "Our harmonic sums over the same r²SCAN+rVV10 modes of our DFT code, at constant volume.", "known_error": "They weren't checked against measurements. They leave out anharmonicity, expansion, the glass transition and the configurational entropy.", "heat_capacity_j_per_g_k": {"100 K": 0.204, "150 K": 0.294, "200 K": 0.363, "250 K": 0.413, "300 K": 0.449, "400 K": 0.495, "500 K": 0.52, "600 K": 0.536}, "vibrational_entropy_at_300_k_j_per_k_and_mole_of_atoms": 21.9, "zero_point_energy_mev_per_atom": 63.0}, "vibrations": {"method": "Our sums over the same harmonic r²SCAN+rVV10 modes and Allen–Feldman diffusivities of our DFT code, with the cells pooled. A participation ratio is 1 where all atoms share a mode's energy equally.", "known_error": "They weren't checked against measurements. In four cells of various glasses, VASP's wavenumbers agreed within about 5 cm⁻¹ (root mean square). So small a cell describes the lowest band poorly, and overstates a localised mode's participation ratio.", "columns": ["per cent of the modes", "their mean diffusivity in mm²/s", "per cent of the conductivity at 300 K", "their mean participation ratio at Γ", "per cent of the infrared intensity at Γ, by the Born charges of every cell"], "by_wavenumber_per_cm": {"0 to 50": [1.7, 0.844, 6.2, 0.15, 0.4], "50 to 100": [10.1, 0.424, 19.0, 0.28, 1.3], "100 to 150": [12.8, 0.377, 21.0, 0.32, 2.2], "150 to 200": [9.7, 0.345, 14.1, 0.37, 3.5], "200 to 250": [7.8, 0.254, 8.0, 0.36, 4.3], "250 to 300": [6.3, 0.174, 4.2, 0.31, 7.0], "300 to 350": [6.5, 0.182, 4.3, 0.26, 10.9], "350 to 400": [6.9, 0.202, 4.8, 0.27, 11.6], "400 to 450": [6.8, 0.238, 5.2, 0.28, 15.3], "450 to 500": [6.6, 0.242, 4.7, 0.26, 11.7], "500 to 550": [6.3, 0.213, 3.7, 0.24, 8.2], "550 to 600": [5.8, 0.171, 2.5, 0.19, 5.4], "600 to 650": [4.8, 0.124, 1.3, 0.12, 3.7], "650 to 700": [2.4, 0.061, 0.3, 0.07, 2.5], "700 to 750": [1.9, 0.062, 0.2, 0.06, 3.8], "750 to 800": [2.1, 0.078, 0.3, 0.07, 4.4], "800 to 850": [1.2, 0.076, 0.1, 0.05, 3.2], "850 to 900": [0.2, 0.031, 0.0, 0.02, 0.4], "900 to 950": [0.1, 0.008, 0.0, 0.02, 0.3]}}, "dielectric_response": {"method": "Perturbation theory in r²SCAN+rVV10 by our DFT code, on a shifted 2×2×2 mesh, with the ions' part from the harmonic modes at Γ. One soft mode can dominate that part in a cell, so these are medians over every cell.", "known_error": "These weren't themselves checked against measurements. In 356 oxide cells both constants were a median 2% above those of a method in VASP, whose static constant erred by about 25% against measured oxides. That one was 1.6 to 1.8 times too high for five of nine films with much La or Zr, and only 0.4 to 0.6 of the four highest measured constants, those of Nb₂O₅, SrTa₂O₆, LaLuO₃ and a bismuth borate.", "electronic_dielectric_constant": 4.13, "static_dielectric_constant": 14.3, "mean_born_charges_e": {"Al": 2.7, "In": 3.18, "O": -2.06, "Zn": 2.09}}, "run_times": ["r²SCAN+rVV10 relaxation, perturbation theory with a field and Allen–Feldman sums in our DFT code, 6 runs (96 to 103 atoms): 490 to 651 s each on 16 vCPUs (AMD EPYC)."]}